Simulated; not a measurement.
{"formula": "NbTe5", "space_group": "Cmcm", "property": "one free layer's structure and bands, and the energy to peel it off the crystal", "method": {"name": "r²SCAN+rVV10", "program": "dft", "known_error": "Layers with moments or a Hubbard U are all but untested against measurement, and in our tests of r²SCAN+rVV10 on others its exfoliation energies lay within the wide scatter of measurements for three crystals and 35% under the one measurement for a fourth, and of gapless layers only graphene has been compared, whose work function it put 0.3 eV too low."}, "notes": ["The layer's values leave out spin–orbit coupling.", "The free layer keeps the order of spins that it has within the crystal, and no other was tried.", "r²SCAN can give a metal moments that the real one lacks, so the layer's may be false, and so may the bands that it has with them.", "The shortest contact between the crystal's layers is Te–Te.", "The layer was relaxed with about 14 Å of vacuum between its images, keeping its symmetry, and wasn't tested for distortions or unstable vibrations. Its cell is converged to about 0.3% by its stress, with any steps made between relaxations in fixed cells.", "The space group and the ground state are the bulk crystal's, as are the sizes of the errors in the later notes, though their warnings about the method hold for the layer too."], "caution": "The crystal's structure or ground state is in some doubt; see the notes after the results.", "values": {"exfoliation_energy_meV_per_Å2": 17.3, "exfoliation_energy_meV_per_atom": 77, "layer_band_gap_eV": 0.0, "layer_work_function_eV": 4.45, "layer_magnetic_order": "antiferromagnetic", "layer_thickness_between_outermost_nuclei_Å": 5.1, "layer_strain_when_freed_percent": {"least": -0.6, "greatest": 1.1}, "layer_spacing_in_the_crystal_Å": 7.26, "shortest_contact_between_layers_Å": 4.15}, "structure": {"free_layer": {"layer_group_in_its_standard_setting": "pmmn", "cell": {"a": 7.806, "b": 13.722, "gamma": 90.0}, "columns": ["element", "x", "y", "height_Å", "moment_within_its_sphere_μB"], "atoms": [["Nb", 0.125, 0.75, -0.843, 0.65], ["Nb", 0.625, 0.75, -0.843, -0.65], ["Nb", 0.375, 0.25, 0.843, -0.65], ["Nb", 0.875, 0.25, 0.843, 0.65], ["Te", 0.375, 0.6523, -2.55, 0.0], ["Te", 0.375, 0.8477, -2.55, 0.0], ["Te", 0.875, 0.6523, -2.55, 0.0], ["Te", 0.875, 0.8477, -2.55, 0.0], ["Te", 0.125, 0.25, -1.295, 0.0], ["Te", 0.625, 0.25, -1.295, 0.0], ["Te", 0.375, 0.0681, -0.605, 0.01], ["Te", 0.375, 0.4319, -0.605, 0.01], ["Te", 0.875, 0.0681, -0.605, -0.01], ["Te", 0.875, 0.4319, -0.605, -0.01], ["Te", 0.125, 0.5681, 0.605, -0.01], ["Te", 0.125, 0.9319, 0.605, -0.01], ["Te", 0.625, 0.5681, 0.605, 0.01], ["Te", 0.625, 0.9319, 0.605, 0.01], ["Te", 0.375, 0.75, 1.295, 0.0], ["Te", 0.875, 0.75, 1.295, 0.0], ["Te", 0.125, 0.1523, 2.55, 0.0], ["Te", 0.125, 0.3477, 2.55, 0.0], ["Te", 0.625, 0.1523, 2.55, 0.0], ["Te", 0.625, 0.3477, 2.55, 0.0]], "relaxed_in": "r²SCAN+rVV10"}, "bulk_crystal": {"cell": {"a": 3.86, "b": 14.528, "c": 13.798}, "sites": [["Nb", "4c", 0, 0.1969, 0.25], ["Te", "4c", 0, 0.8435, 0.25], ["Te", "8f", 0, 0.2949, 0.0678], ["Te", "8f", 0, 0.421, 0.6522]], "relaxed_in": "r²SCAN+rVV10", "starting_structure": "a calculated one from the Open Quantum Materials Database"}}, "ground_state": {"method": "r²SCAN+rVV10", "program": "dft", "energy_above_hull_meV_per_atom": 62, "magnetic_order": "antiferromagnetic"}, "notes_on_the_results": {"notes": ["The cell given is the layer's magnetic one, with 2 times the area of its chemical cell.", "The remaining notes are on the crystal's structure and ground state.", "Only some starts reach its moments, and DFT often gives such a metal moments that the real one lacks, so this one's may not be real."]}, "run_times": {"this_property": ["r²SCAN+rVV10 single point, 9 runs (24 atoms, spin-polarised): from 42 s (28 k-points, cell with vacuum) to 2.1 min (252 k-points) on 16 vCPUs (AMD EPYC), summing to 14 min.", "r²SCAN+rVV10 relaxation in a fixed cell, 4 runs (24 atoms, 28 k-points, spin-polarised, cell with vacuum): from 75 s to 1.7 min (both of those: 6 steps) on 16 vCPUs (AMD EPYC), summing to 6.0 min.", "r²SCAN+rVV10 single point with band energies (24 atoms, 28 k-points, bands at 70 k-points, spin-polarised, cell with vacuum): 3.3 min on 16 vCPUs (AMD EPYC).", "Together these used 6.1 vCPU-hours."]}}